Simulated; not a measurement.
{"formula": "Ba2MgIn3Sn4", "space_group": "P-4m2", "property": "Mössbauer parameters", "of": {"nucleus": "119Sn"}, "method": {"name": "r²SCAN", "program": "dft", "known_error": "In our tests its isomer shifts missed 27 measured ones by 0.12 mm/s on average, and its splittings were typically a quarter off, and too large for tin(II)."}, "notes": ["The parameters are for atoms at rest. Velocities are for the γ ray of 23.87 keV. The splitting has the sign of eQVzz, for the excited level's tabulated quadrupole moment Q of −132 mb (Stone, IAEA, INDC(NDS)-0833, 2021). A site's number counts its element's sites in the structure's order.", "The isomer shift is against CaSnO₃ or SnO₂, from the density at the nucleus by a straight line that is fitted to the measured shifts of 27 sites. How well it ranks similar crystals hasn't been tested.", "Spin–orbit coupling is left out, which can move the gradients at and beside In and Sn. In our tests it moved some heavy elements' by next to nothing, and Bi's in Bi₂Se₃ by over half.", "The remaining notes are on the crystal's structure and ground state.", "r²SCAN puts grey tin, the reference for Sn, about 0.1 eV per atom too far below white tin, the metal (against the real difference in Mehl et al., arXiv:2010.07168). So a metal's formation energy can be about 0.1 eV too high for each Sn atom, as our fit to measured intermetallics also finds, with a wide scatter. That changes its energy above the hull only where elemental Sn is a competing phase."], "structure": {"cell": {"a": 5.257, "c": 11.284}, "sites": [["Ba", "2g", 0, 0.5, 0.2542], ["Mg", "1a", 0, 0, 0], ["In", "1b", 0.5, 0.5, 0], ["In", "2g", 0, 0.5, 0.6229], ["Sn", "1c", 0.5, 0.5, 0.5], ["Sn", "1d", 0, 0, 0.5], ["Sn", "2g", 0, 0.5, 0.8751]], "relaxed_in": "r²SCAN", "starting_structure": "a calculated one from the Alexandria database"}, "values": {"sites": {"Sn1": {"isomer_shift_mm_per_s": 2.44, "quadrupole_splitting_mm_per_s": 1.29, "Vzz_1e21_V_per_m2": -15.6, "asymmetry": 0, "Vzz_axis": "along c"}, "Sn2": {"isomer_shift_mm_per_s": 2.43, "quadrupole_splitting_mm_per_s": 1.34, "Vzz_1e21_V_per_m2": -16.1, "asymmetry": 0, "Vzz_axis": "along c"}, "Sn3": {"isomer_shift_mm_per_s": 1.94, "quadrupole_splitting_mm_per_s": 1.09, "Vzz_1e21_V_per_m2": -12.6, "asymmetry": 0.48, "Vzz_axis": "at right angles to c"}}, "mean_isomer_shift_mm_per_s": 2.19}, "ground_state": {"method": "r²SCAN", "program": "dft", "energy_above_hull_meV_per_atom": 33, "magnetic_order": "none"}, "notes_on_the_results": {"notes": ["By Löwdin's projections, Sn1's valence shell holds 1.44 s and 2.61 p electrons, of which the p orbital along the axis of Vzz holds 1.02 electrons, and the two across it 0.80 each on average; Sn2's valence shell holds 1.44 s and 2.63 p electrons, of which the p orbital along the axis of Vzz holds 1.02 electrons, and the two across it 0.80 each on average; Sn3's valence shell holds 1.40 s and 3.22 p electrons, of which the p orbital along the axis of Vzz holds 1.31 electrons, and the two across it 0.95 each on average. These counts move charge from anions to cations, so they compare only between sites with like neighbours, and to about 0.03 electron. In our tests such counts followed large changes of a gradient, but not always those of about 10%. In a few test crystals an s electron was worth about +3.6 mm/s of shift, and a p electron −0.4."]}, "run_times": {"this_property": ["r²SCAN single point with electric field gradients, 2 runs (10 atoms): 18 s (576 k-points) and 24 s (1,210 k-points) on 16 vCPUs (AMD EPYC).", "r²SCAN single point (10 atoms, 294 k-points): 51 s on 4 vCPUs (AMD EPYC).", "Together these used 15 vCPU-minutes."]}}